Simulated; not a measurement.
{"formula": "AuV3O9", "space_group": "C2/c", "property": "electronic permittivity and Born charges", "method": {"name": "HSE06 perturbation theory, with the ions held, on the structure from r²SCAN", "program": "dft", "known_error": "In our tests of HSE06 on 19 crystals without moments, the electronic permittivity was typically 2% from the measured one, and at worst 35% too low."}, "notes": ["The indices and the reflectance, at normal incidence, hold well below the gap and above the vibrations, and the polarisability is by Clausius and Mossotti's relation. A single permittivity is a mean over directions, and the single index and the reflectance follow from the mean electronic permittivity. The principal indices are listed lowest first, and the birefringence is their spread.", "Tensors have x along a and y in the plane of a and b, and a Born tensor is that of the atom at its site's listed position, with a row for each direction of the field. An element's sites are numbered in the structure's order.", "The structure's stability wasn't tested in HSE06.", "The values leave out spin–orbit coupling.", "The remaining notes are on the crystal's structure and ground state.", "In our tests on compounds of Rh, Ir, Pd, Pt or Au with oxygen or a halogen, the gap in r²SCAN was typically 30 to 50% narrower than HSE06's, which may itself be too wide.", "With spin–orbit coupling a gap in r²SCAN is usually too narrow, so it needn't be nearer the real one than the gap without."], "structure": {"cell": {"a": 13.985, "b": 7.355, "c": 9.844, "beta": 122.24}, "sites": [["Au", "4c", 0.25, 0.25, 0], ["V", "4e", 0, 0.5008, 0.25], ["V", "8f", 0.102, 0.1388, 0.1592], ["O", "4a", 0, 0, 0], ["O", "8f", 0.049, 0.3644, 0.1568], ["O", "8f", 0.1024, 0.3692, 0.8965], ["O", "8f", 0.1334, 0.05, 0.3252], ["O", "8f", 0.2284, 0.1524, 0.1687]], "relaxed_in": "r²SCAN", "starting_structure": "a calculated one from the Alexandria database"}, "values": {"electronic_permittivity": 4.04, "refractive_index": 2.01, "principal_refractive_indices": [1.922, 1.96, 2.139], "birefringence": 0.216, "reflectance_below_the_gap": 0.112, "electronic_polarisability_Å3_per_formula_unit": 25.7, "electronic_permittivity_tensor": [[4.56, 0, -0.12], [0, 3.84, 0], [-0.12, 0, 3.71]], "born_charges_e": [{"site": "Au", "mean": 3.23, "tensor": [[4.28, 0.02, -0.73], [-0.44, 2.61, -1.03], [0.43, -0.56, 2.82]]}, {"site": "V1", "mean": 5.5, "tensor": [[5.25, 0, 0.58], [0, 5.9, 0], [-0.26, 0, 5.35]]}, {"site": "V2", "mean": 4.85, "tensor": [[5.64, -0.6, 0.75], [0.59, 5.08, 1.04], [-1.22, 1.28, 3.84]]}, {"site": "O1", "mean": -2.61, "tensor": [[-1.45, -1.35, -1.85], [-1.25, -3.07, -3.04], [-1.08, -2.3, -3.32]]}, {"site": "O2", "mean": -2.44, "tensor": [[-2.49, 2.65, 0.96], [2.38, -3.84, -1.01], [1.23, -1.45, -0.98]]}, {"site": "O3", "mean": -2.19, "tensor": [[-1.95, 1.46, -1.84], [1.22, -2.07, 1.88], [-1.36, 1.66, -2.54]]}, {"site": "O4", "mean": -1.31, "tensor": [[-0.87, -0.09, 0.45], [-0.16, -1.07, 0.77], [0.59, 0.83, -2.01]]}, {"site": "O5", "mean": -1.97, "tensor": [[-4.37, -0.54, 0.67], [-0.92, -0.82, 0.06], [1.22, 0.03, -0.73]]}]}, "ground_state": {"method": "r²SCAN", "program": "dft", "energy_above_hull_meV_per_atom": 46, "magnetic_order": "none"}, "run_times": {"this_property": ["HSE06 single point (26 atoms, 12 k-points): 30 s on 16 vCPUs (Intel Xeon).", "HSE06 DFPT permittivity and Born charges with their ground state (26 atoms, 12 k-points, further k-points of its own for the field's response): 2.5 min on 32 vCPUs (Intel Xeon).", "Together these used 87 vCPU-minutes."]}}